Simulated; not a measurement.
{"formula": "Y2CuGa2Ge", "space_group": "P-6m2", "property": "plasma frequency and Fermi velocity", "method": {"name": "r²SCAN", "program": "The DFT code and BoltzTraP2 26.3.1", "known_error": "In our tests on 28 metals, its plasma frequencies missed the measured ones by 13% in the median and were mostly too high, most of all in the magnets Fe and FeSn, at 1.7 and 2.6 times the measured."}, "notes": ["BoltzTraP2 interpolated the bands from 198 irreducible k-points. The sums over the Fermi surface are at 300 K, without spin–orbit coupling. The plasma frequency is Drude's, unscreened. All electrons are taken to have one mean free path λ, which isn't calculated. Correlations that make electrons heavier are left out."], "structure": {"cell": {"a": 4.14, "c": 8.149}, "sites": [["Y", "2g", 0, 0, 0.2381], ["Cu", "1c", "1/3", "2/3", 0], ["Ga", "1d", "1/3", "2/3", 0.5], ["Ga", "1f", "2/3", "1/3", 0.5], ["Ge", "1e", "2/3", "1/3", 0]], "relaxed_in": "r²SCAN", "starting_structure": "a calculated one, made by putting other elements into a structure from the Materials Project or the Crystallography Open Database and relaxing it with the learned potential PET-OMat"}, "values": {"plasma_frequency_eV": 3.72, "rms_fermi_velocity_1e5_m_per_s": 4.71, "resistivity_times_mean_free_path_1e-16_ohm_m2": 18.0, "lowest_plasma_frequency_eV": 2.28, "highest_plasma_frequency_eV": 4.26, "resistivity_times_mean_free_path_along_best_axis_1e-16_ohm_m2": 14.1, "resistivity_times_mean_free_path_along_worst_axis_1e-16_ohm_m2": 41.6}, "ground_state": {"method": "r²SCAN", "program": "dft", "energy_above_hull_meV_per_atom": 24, "magnetic_order": "none"}, "notes_on_the_results": {"notes": ["The plasma frequency is 4.26 eV in the ab plane and 2.28 along c, with a root mean square of 3.72. On their own k-mesh, these sums have 0.48 states per eV and atom at the Fermi level.", "The resistivity times λ is 14.1 × 10⁻¹⁶ Ω m² in the ab plane and 41.6 along c, with a harmonic mean of 18.0.", "The remaining notes are on the crystal's structure and ground state.", "The crystal's relaxation began in space group P3m1 with 6 atoms in the primitive cell, and ended within 0.03 Å of the higher symmetry of space group P-6m2."]}, "run_times": {"this_property": ["r²SCAN single point with band energies, 2 runs (6 atoms, 450 k-points): 22 s (bands at 84 k-points) and 35 s (bands at 198 k-points) on 4 vCPUs (AMD EPYC).", "r²SCAN single point with band energies (6 atoms, 450 k-points, bands at 320 k-points): 14 s on 16 vCPUs (AMD EPYC).", "BoltzTraP2, band interpolation and Boltzmann transport, 2 runs (6 atoms, 6 bands): 9 s (84 irreducible k-points) and 10 s (198 irreducible k-points) on 4 vCPUs (AMD EPYC).", "Together these used 8.8 vCPU-minutes."]}}